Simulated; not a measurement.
{"series": "Loss of SiH3 from Zr(SiH3)Z3 as a radical, in the gas", "what_changes": "the ligand Z, which stays", "about": "These values are gathered from the members' own records, and the series may have further members that aren't given here. A pair of members is compared in the methods that have both. The methods disagree on it if two put it in opposite orders, each by more than any stated margin, and it's otherwise too close to tell if one is within that margin. Signs are counted likewise. A percentage is null where the mean size is within the margin. Agreement between methods doesn't show that they're right.", "quantities": [{"quantity": "the reaction's enthalpy at 298 K, in kJ/mol", "methods_and_checks": ["Single points, in Gaussian bases, on PBE0-D3(BJ) structures, with shared vibrational and spin–orbit terms. CCSD(T) is in a triple-zeta basis, with MP2's correction to quadruple zeta. A member may never have been made. The check that follows covers only the members that are marked as within it. On 30 measured transition metals' bond enthalpies (nearly all to F, Cl or methyl, and none of them to Zr or Hf), ωB97M-V is off by a mean of 18 kJ/mol (4.8%), and passes the marks that were set beforehand."], "members": [{"member": "Zr(SiH3)4 (Z = SiH3, silyl)", "ωB97M-V": 221.5, "PBE0-D3(BJ)": 220.9, "r²SCAN-D4": 214.4, "ωB97M(2)": 224.5, "CCSD(T)": 228.7}, {"member": "Zr(SiH3)Cl3 (Z = Cl)", "ωB97M-V": 227.5, "PBE0-D3(BJ)": 225.8, "r²SCAN-D4": 217.5, "ωB97M(2)": 227.1, "CCSD(T)": 229.0}, {"member": "Zr(SiH3)(NMe2)3 (Z = NMe2, dimethylamido)", "ωB97M-V": 285.4, "PBE0-D3(BJ)": 274.2, "r²SCAN-D4": 262.8, "ωB97M(2)": 283.0, "CCSD(T)": 281.7}, {"member": "Zr(SiH3)(OMe)3 (Z = OMe, methoxo)", "ωB97M-V": 260.6, "PBE0-D3(BJ)": 252.6, "r²SCAN-D4": 241.0, "ωB97M(2)": 257.5, "CCSD(T)": 258.2}], "agreement": {"margin": 4.0, "all methods": {"on_each_member's_sign": {"agree": 4, "disagree": 0}, "on_each_pair's_order": {"agree": 5, "disagree": 0, "too_close_to_tell": 1}}, "PBE0-D3(BJ) against ωB97M-V": {"on_each_member's_sign": {"agree": 4, "disagree": 0}, "on_each_pair's_order": {"agree": 6, "disagree": 0}, "mean_difference": -5.38, "mean_absolute_difference_as_percent_of_the_mean_size": 2.2, "mean_absolute_difference_in_changes_between_members_as_percent_of_their_mean_size": 16.9}, "r²SCAN-D4 against ωB97M-V": {"on_each_member's_sign": {"agree": 4, "disagree": 0}, "on_each_pair's_order": {"agree": 5, "disagree": 0, "too_close_to_tell": 1}, "mean_difference": -14.8, "mean_absolute_difference_as_percent_of_the_mean_size": 6.0, "mean_absolute_difference_in_changes_between_members_as_percent_of_their_mean_size": 25.0}, "ωB97M(2) against ωB97M-V": {"on_each_member's_sign": {"agree": 4, "disagree": 0}, "on_each_pair's_order": {"agree": 5, "disagree": 0, "too_close_to_tell": 1}, "mean_difference": -0.725, "mean_absolute_difference_as_percent_of_the_mean_size": 0.9, "mean_absolute_difference_in_changes_between_members_as_percent_of_their_mean_size": 9.0}, "CCSD(T) against ωB97M-V": {"on_each_member's_sign": {"agree": 4, "disagree": 0}, "on_each_pair's_order": {"agree": 5, "disagree": 0, "too_close_to_tell": 1}, "mean_difference": 0.65, "mean_absolute_difference_as_percent_of_the_mean_size": 1.5, "mean_absolute_difference_in_changes_between_members_as_percent_of_their_mean_size": 16.3}}}, {"quantity": "the length of the bond that breaks, in Å", "methods_and_checks": ["Relaxed in PBE0-D3(BJ), in the DFT code. On 33 measured gas-phase bond lengths, PBE0-D3(BJ) is off by a mean of 0.009 Å (0.5%), and passes the marks that were set beforehand."], "members": [{"member": "Zr(SiH3)4 (Z = SiH3, silyl)", "PBE0-D3(BJ)": 2.742}, {"member": "Zr(SiH3)Cl3 (Z = Cl)", "PBE0-D3(BJ)": 2.726}, {"member": "Zr(SiH3)(NMe2)3 (Z = NMe2, dimethylamido)", "PBE0-D3(BJ)": 2.776}, {"member": "Zr(SiH3)(OMe)3 (Z = OMe, methoxo)", "PBE0-D3(BJ)": 2.775}]}]}